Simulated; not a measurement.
{"formula": "Pr2CoPtO6", "space_group": "P2_1/c", "property": "altermagnetism and spin splitting", "method": {"name": "r²SCAN+U (U = 2.3 eV on Co)", "program": "our DFT code", "known_error": "Its classing of a given order agreed with a second analysis for all 137 antiferromagnets in our tests, so it is as sure as the calculated order and structure."}, "notes": ["The class leaves out the moments of the 4f electrons that are held in the core, and so holds only while those have no order of their own.", "The values leave out spin–orbit coupling.", "The remaining notes are on the crystal's structure and ground state.", "Pr is calculated as trivalent, with its 4f electrons held in the core, so their moment and levels are left out. Its PAW file is pslibrary's, regenerated with an added f projector that was set by agreement with VASP.", "Pr's filled 4f level can really lie above the anions' bands, and narrow the gap greatly.", "VASP's runs for spin–orbit coupling didn't start from the ground state's filling of the orbitals, and with a U they may have ended in others.", "In our tests on oxides, the gap in r²SCAN with a U missed measured ones by 0.5 eV on average, and was about as often too wide as too narrow.", "The ground state's values with spin–orbit coupling are our DFT code's without it, plus the changes that VASP finds in r²SCAN+U, since our DFT code can't add it with our PAW files that hold 4f electrons in the core.", "r²SCAN+U can choose the wrong magnetic order, or give one to a crystal that really has none."], "structure": {"cell": {"a": 5.492, "b": 5.784, "c": 9.585, "beta": 124.94}, "sites": [["Pr", "4e", 0.2671, 0.0617, 0.7501], ["Co", "2a", 0, 0, 0], ["Pt", "2d", 0.5, 0, 0.5], ["O", "4e", 0.1574, 0.0275, 0.2515], ["O", "4e", 0.2492, 0.6983, 0.0478], ["O", "4e", 0.3561, 0.2073, 0.0502]], "relaxed_in": "r²SCAN+U (U = 2.3 eV on Co)", "starting_structure": "a calculated one from the Open Quantum Materials Database"}, "values": {"is_altermagnet_without_4f_moments": false, "largest_spin_moment_within_a_sphere_without_4f_moments_μB": 2.55, "best_other_order_less_best_altermagnet_meV_per_magnetic_atom": -3.5}, "ground_state": {"method": "r²SCAN+U", "program": "our DFT code", "energy_above_hull_meV_per_atom": 0, "magnetic_order_without_4f_moments": "antiferromagnetic"}, "notes_on_the_results": {"notes": ["In the calculated order, spins are opposed in all of the Co–Co pairs at 5.49 Å and in half at 5.60 Å. The real crystal's pattern can be another.", "It isn't an altermagnet, since a translation takes one spin's atoms to the other's, which makes the two spins' bands the same at every k-point. Of the orders that were searched, the best altermagnet lies 3.5 meV per Co higher. That compares the best order of each sort on the structure and k-points of the search's rougher runs, and so leaves out what each gains by relaxing."]}}